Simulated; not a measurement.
{"formula": "Ba4O3", "space_group": "R-3m", "property": "surface energy and work function", "of": {"face": "(0 1 -1 2)", "termination": "half a plane of O, with Ba at 0.80 Å beneath it as cut"}, "method": {"name": "r²SCAN+rVV10 on a slab", "program": "dft", "known_error": "In our r²SCAN tests, work functions were 0.2 eV too low on average and up to 0.7 (37 faces of 16 crystals), and five elements' mean surface energies within 21% of measurement; compounds' are untested."}, "notes": ["Those differ slightly, which adds to the error of any difference between the runs, and can by itself fail a check.", "The surface stress is rough: in our test on one face of a metal, it went from 0.8 to 1.9 N/m with the mesh and the thickness.", "Layers, chains or molecules can stay where the learned potential left them, with forces under the limit, so the outer atoms' moves are unsure.", "The cut leaves half of one plane on each side, and a face that ends in a whole plane can have very different values.", "The cut breaks 14.9 Ba–O (2.62 to 2.87 Å) bonds per nm², for the two new faces together.", "The slab is bare and stoichiometric. A learned potential (PET-OMat) chose its cut and starting positions, from which r²SCAN+rVV10 relaxed it, with its middle held. A reconstruction may have been missed, and no other thickness was tried."], "caution": "Some of these results are doubtful; see the notes after them.", "structure": {"cell": {"a": 3.923, "c": 40.604}, "sites": [["Ba", "6c", 0, 0, 0.1139], ["Ba", "6c", 0, 0, 0.3712], ["O", "3a", 0, 0, 0], ["O", "6c", 0, 0, 0.252]], "relaxed_in": "r²SCAN+rVV10", "starting_structure": "a calculated one from the Alexandria database", "slab": {"atoms": 28, "thickness_A": 13.4, "surface_cell": {"a": 3.92, "b": 13.72, "gamma": 90.0}}}, "values": {"surface_energy_J_per_m2": 0.54, "work_function_eV": 2.55, "tensile_surface_stress_averaged_over_directions_N_per_m": 0.0, "outer_atoms_move_out_from_slab_middle_A": {"O": -1.51}}, "ground_state": {"method": "r²SCAN+rVV10", "program": "dft", "energy_above_hull_meV_per_atom": 44, "magnetic_order": "none"}, "notes_on_the_results": {"notes": ["Relaxing forms new Ba–O bonds of 2.79 Å in place of severed ones.", "It moves O atoms by up to 2.1 Å, so the values are of a face that has rearranged, and may no longer end as it was cut.", "Another cut of this face gives 0.62 J/m²."]}, "run_times": {"this_property": ["The learned potential PET-OMat, first guess at the structure, which DFT may not use (7 atoms): 11 s on 4 vCPUs (AMD EPYC).", "The learned potential PET-OMat, screening and relaxations of candidate slabs, 3 runs (at most 112 atoms): from 82 s (1 face) to 4.4 min (13 faces) on 16 vCPUs, summing to 7.3 min.", "r²SCAN+rVV10 relaxation in a fixed cell (7 atoms, 100 k-points, cell with vacuum, 5 steps): 7 s on 4 vCPUs (AMD EPYC 9R45).", "r²SCAN+rVV10 relaxation in a fixed cell (28 atoms, 30 k-points, cell with vacuum, 6 steps): 71 s on 16 vCPUs (AMD EPYC).", "r²SCAN+rVV10 single point, 4 runs (7 atoms): from 7 s (196 k-points, cell with vacuum) to 1.9 min (1,176 k-points) on 4 vCPUs, summing to 3.9 min.", "r²SCAN+rVV10 single point (28 atoms, 56 k-points, cell with vacuum): 3.0 min on 16 vCPUs (Intel Xeon).", "r²SCAN+rVV10 relaxation in a fixed cell, 2 runs (28 atoms, 30 k-points, cell with vacuum): 74 s (9 steps) and 1.7 min (6 steps) on 16 vCPUs (Intel Xeon).", "r²SCAN+rVV10 single point, 2 runs (28 atoms, 56 k-points, cell with vacuum): 63 to 78 s each on 16 vCPUs (Intel Xeon).", "Together these used 4.7 vCPU-hours.", "These runs were for 4 cuts of its faces together."]}}